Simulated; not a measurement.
{"reaction": "[Zr(OH)₄(H₂O)₂] + C₂H₄O₂ ⇌ [Zr(C₂H₃O₂)(OH)₃(H₂O)₂] + H₂O", "what": "Exchange of hydroxide, oxide or water for C₂H₄O₂, to give Zr(IV) with 1 × acetate, at a net charge of 0", "ligand": {"name": "acetate", "as_a_neutral_molecule": "C₂H₄O₂", "SMILES_without_its_movable_protons,_and_with_its_donors_numbered": "[O-:1]C(C)=[O:2]"}, "about": "An equilibrium in water at 25 °C and infinite dilution, of the sort that decides what wet etches, cleans and polishes dissolve and keep in solution. A complex here has one central atom, and is given in its lowest form found, with whatever number of bound waters that has. Ions and ligands are crossed to fill series, so many of these species would really precipitate, polymerise or react further, or form too slowly to be seen, and none of that is considered.", "series": ["Exchange of hydroxide, oxide or water for C₂H₄O₂, to give M(IV) with 1 × acetate, at a net charge of 0", "Exchange of hydroxide, oxide or water for L, with a charge of 0, to give Zr(IV) with 1 × L, at a net charge of 0", "Exchange of hydroxide, oxide or water for C₂H₄O₂, to give Zr(IV) with n × acetate, at a net charge of 0", "Exchange of hydroxide, oxide or water for C₂H₄O₂, to give Zr(IV) with 1 × acetate, at a net charge of q"], "method": {"solvent": "There are two models of the water, both inside a continuum. The fuller one gives each solute 12 explicit outer waters, beyond any that are bound to its centre. The other has no outer waters. The continuum has no hydrogen bonds, and hydrates small or highly charged ions too weakly, so without outer waters a reaction that neutralises charge is often too favourable by many powers of ten.", "structures": "The learned potential OrbMol-v2, with a cheap continuum and corrections from DFT, searched the number of bound waters, the donors, the protons' places, the shape and the conformation. The lowest forms were then relaxed in B3LYP-D4 by PySCF, in C-PCM water with SMD's radii, with def2-SVP on H to F, def2-TZVP on heavier atoms (less the main groups' f functions), and diffuse functions on N, chalcogens and halogens. They were ranked by their free energy in ωB97M-V, the main method, less 8 kJ/mol for each bound water, which is our estimate of its gain from outer waters. The lowest was given outer waters, as were any close second and any likely form with one or two more bound waters, which may last only among outer ones. The lowest of those was then taken, by that method and the potential's vibrations, or by DFT's own where those were in doubt. It's used in every method. The model with no outer waters uses the form from which that cluster was begun, which needn't be its own lowest. Except under its clusters, a species is described below as it is with no outer waters.", "outer_waters": "The learned potential searched about 250 arrangements of the outer waters on that form, and B3LYP-D4 relaxed the whole of the likeliest cluster in which the solute keeps its protons and ligands. Its vibrations are from one-sided differences of DFT's forces, less the potential's estimate of their anharmonic error. A solute X has the chemical potential of X(H₂O)₁₂, less that of (H₂O)₁₂ at a twelfth of the liquid's concentration. One minimum so stands for the liquid's many arrangements. Bound waters may come off as it relaxes, which leaves more than 12 outer ones, and those further ones are subtracted at water's own chemical potential. The solute's conformation isn't searched again among the waters, so it may keep an inner hydrogen bond that they would really open. A free ligand, or an ion with only water's ligands, usually has the mean of two or three independent searches. Any CCSD(T) value with outer waters is ωB97M-V's, plus what CCSD(T) changes in the reaction without them, in which each proton is for this counted as H₃O⁺ less H₂O. There is none if a species has another form among the waters.", "free_energies": "All methods share the terms for nuclear motion: a rigid rotor with B3LYP-D4's unscaled harmonic vibrations, from differences of its forces, with Grimme's free-rotor entropy for modes under about 100 cm⁻¹. Small imaginary wavenumbers, which waters' nearly free turns often give, count as real. The terms include the spin's multiplicity and the symmetry number, which for a complex and its clusters is that of its donors on the nearest ideal polyhedron, halved if it's chiral and its ligand isn't. A linear complex has the whole molecule's, if that is larger. Other forms, conformers and orbital degeneracy aren't counted. Solutes are at 1 mol/L, and water is the pure liquid.", "stand_ins": "So it searched again, with a closed-shell element standing in for the centre, for the outer waters of [Zr(OH)₄(H₂O)₂], and for the outer waters of [Zr(C₂H₃O₂)(OH)₃(H₂O)₂]. DFT relaxed both results with the real element, and the second was taken if it was clearly lower or a new form.", "energies": "Final energies are single points by PySCF, in the def2-TZVPD basis with density fitting, in SMD's continuum of water at 25 °C, with SMD18's radii for Br and I and at least 2 Å for each metal. Elements past Kr have def2's scalar-relativistic core potentials, and there is no other relativity, no spin–orbit coupling and no counterpoise correction. The second continuum is C-PCM, with 1.2 times the van der Waals radii (1.32 Å for H, and at least 2.4 Å for metals) and no surface tensions. The values in a vacuum are on the same structures. There most ions with two or more negative charges don't bind their last electrons, which only the basis holds in. CCSD(T) is a composite estimate of its basis limit in a vacuum, with ωB97M-V's solvation energy added: Hartree–Fock in quadruple zeta, MP2's correlation extrapolated from triple and quadruple zeta (both by PySCF), and Psi4's DLPNO-CCSD(T) less its local MP2 in triple zeta, with its normal cut-offs, but for a tight one on pairs and looser ones on triples. The bases are jun-cc-pV(n+d)Z for H, B to F and Al to Cl, cc-pwCVnZ for the d block, and aug-cc-pwCVnZ less its highest diffuse shell for the heavier p block, with core potentials from Cu on. The d block's outer cores and the heavier p block's d shells are correlated, and other cores are frozen. On 14 small reactions of ours, the local approximation was 0.014 eV (0.6% of their mean size) from canonical CCSD(T) on average, and at most 0.04 eV (3%), and bound every complex a little too weakly. ", "water": "With outer waters, a water molecule's chemical potential is the step from (H₂O)₁₂ to (H₂O)₁₃, by the means of about 16 searches of each. Without them, it's that of one molecule in the continuum, at 55.34 mol/L.", "properties": "Charges, spins and Wiberg's bond orders are of ωB97M-V's orbitals in SMD, in intrinsic atomic orbitals that are built on the free atoms' Hartree–Fock orbitals. The frontier levels are that calculation's too, where the lowest empty one is often a diffuse state, and the dipole is about the centre of mass.", "tests": "Of 464 species that were searched again with twice the starts, 13 came out over 14 kJ/mol lower with outer waters, which is 2.5 powers of ten in a constant, and 13 as much higher. The largest fall was 25 kJ/mol. Of 925 searches of outer waters on ions that had several, 1 ended over 25 kJ/mol above their middle one, or the lower of two. Such a stray is left out, but wouldn't be noticed in a complex with a ligand, which nearly always has only one. In 189 reactions with no outer waters, ωB97M-V/def2-QZVPPD was 2.9 kJ/mol from the main method on average (4.2% of their free energies' mean size). In 189 reactions with no outer waters, ωB97M-V by Psi4 was 0.9 kJ/mol from the main method on average (1.3% of their free energies' mean size).", "runs": "The runs below include those on rival forms, whose warnings needn't apply to the forms that are used."}, "results": [{"model": "with 12 outer waters", "equation": "[Zr(OH)₄(H₂O)₂] + C₂H₄O₂ ⇌ [Zr(C₂H₃O₂)(OH)₃(H₂O)₂] + H₂O", "known_error": "We found too few measured constants of this sort to check it. As a rough guide, this is the check of our binding constants. Against 553 binding constants that were measured, or follow from measured constants, ωB97M-V's values with 12 outer waters were 2.5 powers of ten off on average (50% of their mean size), with a mean error of +1.8.", "scatter": "Independent searches of one solute's outer waters scatter by about 6 kJ/mol, which here is a standard deviation of about 1.3 in the value.", "log₁₀ K of exchange": {"ωB97M-V": 4.7, "PBE0-D3(BJ)": 4.6, "r²SCAN-D4": 3.7, "CCSD(T)": 4.5}, "agreement": "The 4 methods agree in sign, and span 1.0, or 21% of ωB97M-V's value. They share the structures and the model of the water, whose errors aren't in that spread."}, {"model": "with no outer waters", "equation": "[Zr(OH)₄(H₂O)₂] + C₂H₄O₂ ⇌ [Zr(C₂H₃O₂)(OH)₃(H₂O)₂] + H₂O", "known_error": "We found too few measured constants of this sort to check it. As a rough guide, this is the check of our binding constants. Against 553 binding constants that were measured, or follow from measured constants, ωB97M-V's values with no outer waters were 9.3 powers of ten off on average (185% of their mean size), with a mean error of +9.3.", "log₁₀ K of exchange": {"ωB97M-V": 4.7, "PBE0-D3(BJ)": 5.5, "r²SCAN-D4": 5.4, "LC-ωPBE-D3(BJ)": 5.2, "CCSD(T)": 4.6}, "agreement": "The 5 methods agree in sign, and span 0.9, or 19% of ωB97M-V's value. They share the structures and the model of the water, whose errors aren't in that spread.", "in_another_continuum": {"ωB97M-V in C-PCM": 4.5}}], "free_energy's_parts_kJ_per_mol": {"ωB97M-V energy in a vacuum": -69.3, "ωB97M-V SMD solvation": 17.3, "B3LYP-D4 nuclear motion, with spin and symmetry": 24.9, "total with no outer waters": -27.1, "ωB97M-V change to the model with outer waters": 0.2, "total with 12 outer waters": -26.8}, "species": [{"species": "[Zr(OH)₄(H₂O)₂]", "spin": "singlet", "coordination_number": 6, "shape": "distorted octahedral", "opposite_each_other": ["H₂O and OH", "H₂O and OH", "OH and OH"], "bonds_to_the_centre": [{"donor": "OH", "B3LYP-D4_lengths_Å": [2.015, 2.015, 2.033, 2.061], "ωB97M-V_bond_orders": [0.83, 0.83, 0.79, 0.7]}, {"donor": "H₂O", "B3LYP-D4_lengths_Å": [2.362, 2.386], "ωB97M-V_bond_orders": [0.27, 0.25]}], "ωB97M-V_charges_e": {"Zr": 1.71, "H₂O, on average": 0.15, "OH, on average": -0.51}, "most_positive_proton": {"on": "O", "ωB97M-V_charge_e": 0.434, "B3LYP-D4_bond_length_Å": 0.97}, "ωB97M-V_levels_eV": {"highest filled": -10.62, "lowest empty": 0.563}, "ωB97M-V_dipole_D": 12.21, "ωB97M-V_SMD_solvation_energy_kJ_per_mol": -176.8, "CCSD_T1_diagnostic": 0.0161, "B3LYP-D4_zero_point_energy_kJ_per_mol": 250.1, "symmetry_number": 2, "searched": {"relaxations by the learned potential": 264, "constitutions ranked by DFT": 14, "forms that DFT began to relax": 6}, "other_forms": [{"form": "[Zr(OH)₄(H₂O)]", "spin": "singlet", "shape": "trigonal bipyramidal", "donors": {"OH": 4, "H₂O": 1}, "free_energy_above_it_with_no_outer_waters_kJ_per_mol": {"ωB97M-V": 7.4, "PBE0-D3(BJ)": 0.7, "r²SCAN-D4": 7.3, "LC-ωPBE-D3(BJ)": 3.1}}, {"form": "[Zr(OH)₄(H₂O)₃]", "spin": "singlet", "shape": "capped octahedral", "donors": {"H₂O": 3, "OH": 4}, "free_energy_above_it_with_no_outer_waters_kJ_per_mol": {"ωB97M-V": 27.1, "PBE0-D3(BJ)": 32.0, "r²SCAN-D4": 24.3, "LC-ωPBE-D3(BJ)": 34.2}}], "its_clusters_with_outer_waters": [{"hydrogen_bonds_given_to_the_outer_waters": 7, "hydrogen_bonds_taken_from_them": 5, "ωB97M-V_charge_on_them_e": 0.01, "B3LYP-D4_bonds_to_the_centre_Å": {"OH": [2.018, 2.043, 2.054, 2.1], "H₂O": [2.294, 2.315]}, "ωB97M-V_chemical_potential_less_that_with_no_outer_waters_kJ_per_mol": -18.4}, {"hydrogen_bonds_given_to_the_outer_waters": 7, "hydrogen_bonds_taken_from_them": 4, "ωB97M-V_charge_on_them_e": 0.1, "B3LYP-D4_bonds_to_the_centre_Å": {"OH": [2.018, 2.028, 2.04, 2.074], "H₂O": [2.307, 2.366]}, "ωB97M-V_chemical_potential_less_that_with_no_outer_waters_kJ_per_mol": -4.7}, {"hydrogen_bonds_given_to_the_outer_waters": 8, "hydrogen_bonds_taken_from_them": 7, "ωB97M-V_charge_on_them_e": -0.05, "B3LYP-D4_bonds_to_the_centre_Å": {"OH": [2.003, 2.031, 2.077, 2.115], "H₂O": [2.304, 2.339]}, "ωB97M-V_chemical_potential_less_that_with_no_outer_waters_kJ_per_mol": -9.5}]}, {"species": "C₂H₄O₂", "spin": "singlet", "the_ligands'_movable_protons_are_on": {"carboxyl O": 1}, "most_positive_proton": {"on": "O", "ωB97M-V_charge_e": 0.427, "B3LYP-D4_bond_length_Å": 0.976}, "ωB97M-V_most_negative_donor's_charge_e": -0.61, "ωB97M-V_levels_eV": {"highest filled": -10.77, "lowest empty": 0.988}, "ωB97M-V_dipole_D": 2.73, "ωB97M-V_SMD_solvation_energy_kJ_per_mol": -27.4, "CCSD_T1_diagnostic": 0.0145, "B3LYP-D4_zero_point_energy_kJ_per_mol": 159.4, "symmetry_number": 1, "searched": {"relaxations by the learned potential": 132, "constitutions ranked by DFT": 1, "forms that DFT began to relax": 3}, "its_clusters_with_outer_waters": [{"hydrogen_bonds_given_to_the_outer_waters": 1, "hydrogen_bonds_taken_from_them": 2, "ωB97M-V_charge_on_them_e": 0.03, "ωB97M-V_chemical_potential_less_that_with_no_outer_waters_kJ_per_mol": 9.3}, {"hydrogen_bonds_given_to_the_outer_waters": 1, "hydrogen_bonds_taken_from_them": 3, "ωB97M-V_charge_on_them_e": -0.03, "ωB97M-V_chemical_potential_less_that_with_no_outer_waters_kJ_per_mol": 13.1}, {"hydrogen_bonds_given_to_the_outer_waters": 1, "hydrogen_bonds_taken_from_them": 2, "ωB97M-V_charge_on_them_e": 0.03, "ωB97M-V_chemical_potential_less_that_with_no_outer_waters_kJ_per_mol": 9.5}]}, {"species": "[Zr(C₂H₃O₂)(OH)₃(H₂O)₂]", "spin": "singlet", "coordination_number": 6, "shape": "distorted octahedral", "opposite_each_other": ["H₂O and OH", "H₂O and OH", "OH and carboxyl O of C₂H₃O₂"], "bonds_to_the_centre": [{"donor": "carboxyl O of C₂H₃O₂", "B3LYP-D4_lengths_Å": [2.159], "ωB97M-V_bond_orders": [0.47]}, {"donor": "OH", "B3LYP-D4_lengths_Å": [1.999, 2.005, 2.005], "ωB97M-V_bond_orders": [0.88, 0.85, 0.85]}, {"donor": "H₂O", "B3LYP-D4_lengths_Å": [2.307, 2.363], "ωB97M-V_bond_orders": [0.32, 0.27]}], "ωB97M-V_charges_e": {"Zr": 1.72, "C₂H₃O₂": -0.58, "H₂O, on average": 0.12, "OH, on average": -0.46}, "most_positive_proton": {"on": "O", "ωB97M-V_charge_e": 0.437, "B3LYP-D4_bond_length_Å": 0.971}, "ωB97M-V_levels_eV": {"highest filled": -10.503, "lowest empty": 0.612}, "ωB97M-V_dipole_D": 9.89, "ωB97M-V_SMD_solvation_energy_kJ_per_mol": -156.1, "CCSD_T1_diagnostic": 0.0163, "B3LYP-D4_zero_point_energy_kJ_per_mol": 354.7, "symmetry_number": 1, "searched": {"relaxations by the learned potential": 528, "constitutions ranked by DFT": 56, "forms that DFT began to relax": 12}, "other_forms": [{"form": "[Zr(C₂H₃O₂)(OH)₃(H₂O)₂]", "spin": "singlet", "shape": "pentagonal bipyramidal", "donors": {"carboxyl O of C₂H₃O₂": 2, "H₂O": 2, "OH": 3}, "free_energy_above_it_with_no_outer_waters_kJ_per_mol": {"ωB97M-V": 5.6, "PBE0-D3(BJ)": 14.6, "r²SCAN-D4": 8.8, "LC-ωPBE-D3(BJ)": 10.8}}, {"form": "[Zr(C₂H₃O₂)(OH)₃(H₂O)]", "spin": "singlet", "shape": "octahedral", "donors": {"carboxyl O of C₂H₃O₂": 2, "H₂O": 1, "OH": 3}, "free_energy_above_it_with_no_outer_waters_kJ_per_mol": {"ωB97M-V": 0.9, "PBE0-D3(BJ)": 4.0, "r²SCAN-D4": 5.5, "LC-ωPBE-D3(BJ)": 0.6}}], "B3LYP-D4_harmonic_wavenumbers_cm⁻¹": "41 53 70 76 91 107 131 140 147 155 168 176 185 192 202 217 227 260 296 314 347 353 358 380 398 514 540 556 561 587 602 622 660 919 985 1025 1047 1336 1405 1422 1426 1561 1577 1611 3033 3045 3126 3167 3750 3800 3825 3832 3836 3838", "B3LYP-D4_atoms_Å": "Zr 0.000 0.000 0.000; O -1.539 1.061 1.081; C -2.432 0.885 1.993; C -3.166 2.118 2.454; O -2.691 -0.239 2.477; H -3.892 1.882 3.241; H -2.438 2.857 2.823; H -3.682 2.572 1.593; O -1.170 -1.734 0.975; O 0.899 0.068 2.184; O 1.310 -1.456 -0.427; O 1.181 1.584 -0.343; O -1.072 0.007 -1.687; H 1.300 -2.385 -0.160; H 1.674 -0.496 2.340; H -0.662 -2.429 1.422; H -1.891 0.488 -1.868; H 1.867 1.954 0.229; H 0.284 -0.123 2.911; H -1.796 -1.331 1.652", "forms_compared_with_outer_waters": {"about": "Each is from its own search, and as DFT left it. Their free energies are by ωB97M-V and the learned potential's vibrations, and are unsure by about 10 kJ/mol. ", "forms": [{"form": "[Zr(C₂H₃O₂)(OH)₃(H₂O)₂]", "spin": "singlet", "shape": "octahedral", "donors": {"carboxyl O of C₂H₃O₂": 1, "H₂O": 2, "OH": 3}, "free_energy_kJ_per_mol": 0}, {"form": "[Zr(C₂H₃O₂)(OH)₃(H₂O)₃]", "spin": "singlet", "shape": "capped octahedral", "donors": {"carboxyl O of C₂H₃O₂": 1, "H₂O": 3, "OH": 3}, "free_energy_kJ_per_mol": 11}, {"form": "[Zr(C₂H₃O₂)(OH)₃(H₂O)₂]", "spin": "singlet", "shape": "pentagonal bipyramidal", "donors": {"carboxyl O of C₂H₃O₂": 2, "H₂O": 2, "OH": 3}, "free_energy_kJ_per_mol": 14}]}, "its_clusters_with_outer_waters": [{"hydrogen_bonds_given_to_the_outer_waters": 4, "hydrogen_bonds_taken_from_them": 6, "ωB97M-V_charge_on_them_e": -0.03, "B3LYP-D4_bonds_to_the_centre_Å": {"carboxyl O of C₂H₃O₂": [2.166], "OH": [1.989, 1.99, 2.064], "H₂O": [2.3, 2.328]}, "ωB97M-V_chemical_potential_less_that_with_no_outer_waters_kJ_per_mol": -9.0}], "the_first_cluster's_B3LYP-D4_atoms_Å": "Zr 0.000 0.000 0.000; O -1.678 0.574 1.245; C -2.758 0.124 1.762; C -3.431 0.990 2.793; O -3.224 -1.005 1.465; H -4.480 0.702 2.937; H -2.892 0.851 3.745; H -3.353 2.051 2.517; O -1.324 -1.897 -0.263; O 0.523 -1.186 1.901; O 1.499 -1.102 -0.894; O 1.067 1.564 0.610; O -0.863 0.740 -1.633; H 1.382 -1.437 -1.795; H 1.215 -1.873 1.702; H -0.937 -2.738 0.095; H -1.578 0.391 -2.184; H 2.036 1.683 0.780; H -0.226 -1.691 2.332; H -2.132 -1.731 0.289; O 2.270 -2.981 0.936; H 2.124 -2.415 0.138; H 3.127 -2.679 1.315; O 3.791 0.379 3.506; H 4.338 0.645 4.261; H 2.853 0.395 3.826; O 0.166 2.678 2.948; H 0.432 2.329 2.058; H -0.801 2.612 2.955; O -1.018 -0.957 5.327; H -0.236 -0.450 5.000; H -0.720 -1.383 6.145; O 3.740 1.806 1.091; H 3.817 1.383 1.976; H 3.978 1.085 0.463; O 5.636 -1.169 -2.704; H 5.629 -2.138 -2.729; H 5.098 -0.935 -1.909; O -0.322 -4.153 0.958; H 0.632 -3.942 1.006; H -0.668 -3.867 1.825; O 4.140 -0.431 -0.516; H 3.189 -0.645 -0.690; H 4.372 -0.967 0.275; O 4.527 -1.748 1.922; H 4.305 -1.036 2.571; H 5.344 -2.161 2.239; O 1.118 0.354 4.097; H 0.956 -0.206 3.301; H 0.780 1.240 3.815; O -5.200 -2.243 2.954; H -4.799 -2.360 3.828; H -4.515 -1.763 2.434; O -1.401 -2.560 3.144; H -2.207 -2.231 2.707; H -1.341 -2.064 4.000"}], "run_times": ["a search by a learned potential (OrbMol-v2, with a cheap continuum), with single points by B3LYP-D4 in C-PCM water in PySCF, 4 runs (3 to 26 atoms): 18 to 457 s each on 8 vCPUs (AMD EPYC).", "relaxation of the likeliest forms by B3LYP-D4 in C-PCM water, in PySCF, 4 runs (18 to 23 atoms): 187 to 890 s each on 8 vCPUs (AMD EPYC, Intel Xeon).", "a search by a learned potential (OrbMol-v2, with a cheap continuum), with single points and forces by B3LYP-D4 in C-PCM water in PySCF, 3 runs (21 to 26 atoms): 198 to 631 s each on 8 vCPUs (AMD EPYC, Intel Xeon).", "relaxation of the likeliest forms by B3LYP-D4 in C-PCM water, in PySCF, 2 runs (3 to 8 atoms): 17 to 38 s each on 4 vCPUs (AMD EPYC).", "vibrations by B3LYP-D4 in C-PCM water, in PySCF, 3 runs (3 to 12 atoms): 5 to 289 s each on 4 vCPUs (AMD EPYC).", "def2-TZVPD single points in PySCF, in four functionals in SMD water, and in ωB97M-V also in C-PCM and a vacuum, 12 runs (3 to 23 atoms): 11 to 891 s each on 4 vCPUs (AMD EPYC, Intel Xeon).", "vibrations by B3LYP-D4 in C-PCM water, in PySCF, 5 runs (15 to 20 atoms): 212 to 439 s each on 16 vCPUs (AMD EPYC, Intel Xeon).", "a search for forms with more bound waters by a learned potential (OrbMol-v2, with a cheap continuum), with single points by B3LYP-D4 in C-PCM water in PySCF, 2 runs (21 to 26 atoms): 81 to 103 s each on 8 vCPUs (Intel Xeon).", "a search of outer waters by a learned potential (OrbMol-v2, with a cheap continuum), 9 runs (44 to 59 atoms): 580 to 1,217 s each on 32 vCPUs (AMD EPYC).", "relaxation with outer waters by B3LYP-D4 in C-PCM water, in PySCF, 15 runs (44 to 59 atoms): 288 to 1,782 s each on 16 vCPUs (AMD EPYC, Intel Xeon).", "a search of outer waters by a learned potential (OrbMol-v2, with a cheap continuum), with a closed-shell stand-in for the centre, 6 runs (51 to 59 atoms): 748 to 1,833 s each on 32 vCPUs (AMD EPYC, Intel Xeon).", "vibrations with outer waters by B3LYP-D4 in C-PCM water, in PySCF, 11 runs (44 to 56 atoms): 1,165 to 2,419 s each on 32 vCPUs (AMD EPYC, Intel Xeon).", "def2-TZVPD single points in PySCF, in three functionals in SMD water, 3 runs (51 atoms): 867 to 1,027 s each on 16 vCPUs (AMD EPYC, Intel Xeon).", "def2-TZVPD single points in PySCF, in three functionals in SMD water, 3 runs (44 atoms): 1,020 to 1,484 s each on 8 vCPUs (AMD EPYC, Intel Xeon).", "def2-TZVPD single points in PySCF, in three functionals in SMD water, 3 runs (56 to 59 atoms): 802 to 963 s each on 32 vCPUs (AMD EPYC, Intel Xeon)."]}